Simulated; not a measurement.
{"formula": "CsNiMnCl6", "space_group": "C2", "property": "effective masses", "method": {"name": "r²SCAN+U+rVV10 without spin–orbit coupling or phonons, as the bare bands' conductivity masses, averaged over each edge's carriers at 300 K", "program": "The DFT code and BoltzTraP2 26.3.1"}, "notes": ["A carrier's mass is the harmonic mean over directions.", "The distance to the next band is the least at one k-point, among the states within 0.1 eV of the edge.", "The moments are held in their order, which a real crystal may have lost at 300 K. Another order, even of nearly the same energy, can halve or double a heavy mass.", "Values are capped at 50 mₑ. A heavier mass is only rough, and the interpolation's noise can make it far too light.", "These masses can depend strongly on the U, and with the same U two codes differed by a quarter in one of our tests. Real carriers in such a crystal may hop as small polarons, which are left out.", "The remaining notes are on the crystal's structure and ground state.", "In our tests on five chlorides and bromides, the gap in r²SCAN with a U was up to 1.5 eV too narrow.", "r²SCAN+U+rVV10 can choose the wrong magnetic order, or give one to a crystal that really has none."], "caution": "Some of these results are doubtful; see the notes after them.", "values": {"electron_mass_mₑ": 8.2, "electron_masses_by_direction_mₑ": {"along b": 3.8, "at 9° from [101]": 11, "at 21° from [10−1]": "over 50"}, "electron_density_of_states_mass_mₑ": 7.7, "effective_density_of_conduction_states_at_300_K_per_cm3": 5.3e+20, "distance_to_the_next_conduction_band_of_its_spin_eV": 2.25, "hole_mass_mₑ": 22, "hole_masses_by_direction_mₑ": {"along a": 7.8, "along b": "over 50", "normal to the ab plane": "over 50"}, "hole_density_of_states_mass_mₑ": 13, "effective_density_of_valence_states_at_300_K_per_cm3": 1.2e+21, "distance_to_the_next_valence_band_of_its_spin_eV": 0.32}, "structure": {"cell": {"a": 6.338, "b": 10.5, "c": 7.839, "beta": 92.03}, "sites": [["Cs", "2a", 0, 0, 0], ["Ni", "2b", 0, 0.664, 0.5], ["Mn", "2b", 0, 0.3238, 0.5], ["Cl", "4c", 0.1333, 0.4865, 0.6722], ["Cl", "4c", 0.1773, 0.8058, 0.6874], ["Cl", "4c", 0.1813, 0.1723, 0.6652]], "relaxed_in": "r²SCAN+U+rVV10 (U = 2.4 eV on Ni and 1.7 eV on Mn)", "starting_structure": "a calculated one from the Alexandria database"}, "ground_state": {"method": "r²SCAN+U+rVV10", "program": "dft", "energy_above_hull_meV_per_atom": 65, "magnetic_order": "antiferromagnetic"}, "notes_on_the_results": {"notes": ["Electrons: 3.78 mₑ along b, 10.9 at 9° from [101] and 100 at 21° from [10−1], with a harmonic mean of 8.20. Their density-of-states mass, with all bands and valleys, is 7.65 mₑ. At the edge's own wavevector, the next band of its spin lies 2.39 eV higher. Among the states within 0.1 eV of the edge, that vertical distance falls to about 2.25 eV.", "Holes: 7.76 mₑ along a, 150 along b and 300 normal to the ab plane, with a harmonic mean of 21.6. Their density-of-states mass, with all bands and valleys, is 12.9 mₑ. At the edge's own wavevector, the next band of its spin lies 0.45 eV lower. Among the states within 0.1 eV of the edge, that vertical distance falls to about 0.32 eV.", "The gap of these bands, 0.72 eV, is well under HSE06's, 1.81, but HSE06 can overstate the gaps of such compounds, so either may be the nearer.", "The magnetic cell is twice as large as the crystal's primitive cell. That folds the bands, so the next band can be the same one, brought from another wavevector."], "on_the_method": {"known_error": "We have no test on magnets or on bands as narrow as its electrons' and holes', whose masses depend strongly on the functional and the U, and whose real carriers often hop as small polarons."}}, "run_times": {"this_property": ["r²SCAN+U+rVV10 single point with band energies, 5 runs (18 atoms, 72 k-points, spin-polarised): from 36 s (bands at 1 k-point) to 3.7 min (bands at 320 k-points) on 16 vCPUs (Intel Xeon), summing to 11 min.", "BoltzTraP2, band interpolation and Boltzmann transport (18 atoms, 6 bands, 209 irreducible k-points): 2 s on 4 vCPUs (AMD EPYC).", "Together these used 2.9 vCPU-hours."]}}